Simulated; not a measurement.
{"formula": "TaNiB2", "space_group": "Pnma", "property": "Seebeck coefficient against doping and temperature", "of": {"carriers": "electrons"}, "method": {"name": "Boltzmann equation at a constant relaxation time, on HSE06's bands with spin–orbit coupling, as our own script fitted them to its levels and r²SCAN's", "program": "The DFT code and BoltzTraP2 26.3.1", "known_error": "In our tests on five undoped semimetals at 300 K, it had the wrong sign in two, and missed the measured coefficients by 8 to 79 μV/K, while it gave another, Fe₂VAl, a false gap of about 1 eV. In later tests with the DFT code on ScAs and WSi₂, whose bands overlap by over 1 eV, it had the right signs, and missed their small coefficients by up to 7 μV/K. Our only test on a doped crystal whose bands overlap by over 0.1 eV in r²SCAN was Cu₃SbSe₄, which is really a semiconductor, and there it missed measured coefficients by up to 370 μV/K. Our checks add no k-points between the lines that a note describes, so a value can occasionally be off by several times what they show, above all where many bands cross near an edge, as in a supercell."}, "notes": ["Each mass is that of one parabolic band with as many electrons and the same conductivity or Seebeck coefficient. Those are of the electrons alone, and count the undoped crystal's own among them.", "The values without an axis are for grains of all orientations side by side.", "While one sign of carrier conducts, the coefficient depends on how the relaxation time changes with energy, and not on its length. The second set of values has scattering in proportion to the density of states, which in doped crystals missed measurements by more, nearly always falling short, and sometimes had the wrong sign. Among undoped semimetals it had the measured sign in CoSi, NbP, NbAs, TaAs and ScAs, but on r²SCAN's bands not in Fe₂VAl.", "Doping only moves the Fermi level in the static crystal's bands, which is crude at 10²¹ per cm³. Phonon drag and polarons are left out, and whether the crystal can be so doped or so heated isn't calculated."], "caution": "Some of these results are doubtful; see the notes after them.", "structure": {"cell": {"a": 5.992, "b": 3.108, "c": 8.132}, "sites": [["Ta", "4c", 0.133, 0.25, 0.1327], ["Ni", "4c", 0.0005, 0.25, 0.6159], ["B", "4c", 0.1715, 0.25, 0.8318], ["B", "4c", 0.241, 0.25, 0.4243]], "relaxed_in": "r²SCAN", "starting_structure": "a measured one from the Crystallography Open Database"}, "values": {"net_doping_per_cm3": [1e+18, 1e+19, 1e+20, 1e+21], "seebeck_coefficient_microvolt_per_K": {"300 K": [4, 4, 4, 3], "600 K": [8, 8, 8, 5], "900 K": [11, 11, 10, 7]}, "seebeck_coefficient_with_scattering_by_density_of_states_microvolt_per_K": {"300 K": [-6, -6, -6, -2], "600 K": [-12, -12, -12, -4], "900 K": [-12, -12, -11, -4]}, "seebeck_coefficient_by_axis_microvolt_per_K": {"a": {"300 K": [1, 1, 1, 1], "600 K": [2, 2, 2, 1], "900 K": [1, 1, 1, 0]}, "b": {"300 K": [5, 5, 5, 3], "600 K": [11, 11, 11, 7], "900 K": [16, 16, 16, 12]}, "c": {"300 K": [13, 13, 13, 12], "600 K": [27, 27, 26, 17], "900 K": [32, 32, 31, 20]}}, "conductivity_over_relaxation_time_1e18_per_ohm_m_s": {"300 K": [230, 230, 230, 220], "600 K": [230, 230, 230, 220], "900 K": [230, 230, 230, 230]}, "conductivity_over_relaxation_time_by_axis_1e18_per_ohm_m_s": {"a": {"300 K": [370, 370, 370, 370], "600 K": [370, 370, 370, 370], "900 K": [370, 370, 370, 370]}, "b": {"300 K": [210, 210, 210, 210], "600 K": [220, 220, 210, 210], "900 K": [220, 220, 220, 210]}, "c": {"300 K": [100, 100, 99, 91], "600 K": [100, 100, 100, 95], "900 K": [110, 110, 110, 100]}}, "undoped_seebeck_coefficient_microvolt_per_K": {"300 K": 4, "600 K": 8, "900 K": 11}, "undoped_seebeck_coefficient_with_scattering_by_density_of_states_microvolt_per_K": {"300 K": -6, "600 K": -12, "900 K": -12}, "undoped_seebeck_coefficient_by_axis_microvolt_per_K": {"a": {"300 K": 1, "600 K": 2, "900 K": 1}, "b": {"300 K": 5, "600 K": 11, "900 K": 16}, "c": {"300 K": 13, "600 K": 27, "900 K": 32}}, "undoped_conductivity_over_relaxation_time_1e18_per_ohm_m_s": {"300 K": 230, "600 K": 230, "900 K": 230}, "undoped_conductivity_over_relaxation_time_by_axis_1e18_per_ohm_m_s": {"a": {"300 K": 370, "600 K": 370, "900 K": 370}, "b": {"300 K": 210, "600 K": 220, "900 K": 220}, "c": {"300 K": 100, "600 K": 100, "900 K": 110}}, "undoped_carriers_of_each_sign_per_cm3": {"300 K": 2.8e+21, "600 K": 2.9e+21, "900 K": 3e+21}, "fermi_level_above_the_conduction_band_bottom_eV": {"300 K": [0.86, 0.86, 0.87, 0.92], "600 K": [0.87, 0.87, 0.87, 0.92], "900 K": [0.88, 0.88, 0.88, 0.93]}, "conductivity_mass_in_electron_masses": {"300 K": [0.72, 0.72, 0.72, 0.76], "600 K": [0.72, 0.72, 0.73, 0.76], "900 K": [0.74, 0.74, 0.74, 0.77]}, "seebeck_mass_in_electron_masses": {"300 K": [0.6, 0.6, 0.61, 0.76], "600 K": [0.73, 0.73, 0.74, 0.87], "900 K": [0.83, 0.83, 0.84, 0.92]}, "overlap_of_these_bands_eV": 1.5}, "ground_state": {"method": "r²SCAN", "program": "dft", "energy_above_hull_meV_per_atom": 0, "magnetic_order": "none"}, "notes_on_the_results": {"notes": ["The bands are r²SCAN's, corrected by a fit to HSE06's own levels at 42 k-points. Near the edges the fit misses a point that is left out of it by about 8 meV, on average.", "The bands have an overlap of 1.50 eV. A narrow gap or an overlap can change much with the method, and these results with it. HSE06 was made self-consistent on a thin k-mesh, which can widen a narrow gap by about 0.05 eV.", "Within 0.3 eV of their bottom, the conduction bands have minima at a point near k = (0.5, 0.49, 0.02) (one valley). Here k is in the reciprocal axes of the conventional cell. Valleys with a barrier of under 15 meV between them count as one. Where two bands cross, the interpolation can make the crossing look like a valley.", "The sums count the calculated bands' states within 1.2 eV of the band edges, with BoltzTraP2's limit on the Fermi function's argument (fd._FD_XMAX) set to 60. For the second set, our script finds the mean squared velocity at each energy in bins of 0.005 meV, on up to eight randomly shifted k-meshes.", "BoltzTraP2 interpolated the bands from 2,974 k-points that symmetry leaves distinct, and misses further points in and around the overlap by about 5 meV. The crystal's lattice planes lie up to 8.1 Å apart, so each k-point near a band edge was put on a line of 12 across the zone, at right angles to those planes. As a check, the sums were repeated with lines of half as many, and with a Fourier series that is smoother from one line to the next, and on a coarser mesh of the interpolated bands, each time with other random shifts. That changes the given tables of Seebeck coefficients and conductivities by 3% or less, with a coefficient's size taken as at least 86 μV/K and at most 500.", "If the real crystal has a gap, even HSE06 may leave it too narrow or closed, since the structure was relaxed without one, which can move the bonds that set it.", "The undoped crystal's own electrons and holes change the coefficient by 10 μV/K or more up to 10²¹ per cm³ at 300 K, up to 10²¹ at 600 K and up to 10²¹ at 900 K, and the second set's often at heavier doping and lower temperature too. Those values, of which some even have their sign reversed, hang on the overlap, and on giving electrons and holes the same relaxation time.", "The undoped values hang on the overlap, and the coefficient above all on the assumption that electrons and holes have the same relaxation time. At 300, 600 and 900 K the two sets disagree even in its sign, so the bands alone don't settle it.", "No doping that was calculated gives the coefficient the carriers' own sign, so they have no power factor."]}, "run_times": {"this_property": ["r²SCAN+SOC single point with band energies, 14 runs (16 atoms, 360 k-points): from 26 s (bands at 12 k-points) to 45 s (bands at 94 k-points) on 16 vCPUs (AMD EPYC), summing to 8.7 min.", "Gaussian-process model of a hybrid's correction to the bands, 3 runs: 1 to 2 s each on 4 vCPUs (Intel Xeon), summing to 5 s.", "HSE06+SOC single point with band energies, 2 runs (16 atoms, 30 k-points, light settings): 82 s (bands at 12 k-points) and 97 s (bands at 18 k-points) on 16 vCPUs (AMD EPYC).", "r²SCAN+SOC single point with band energies, 22 runs (16 atoms, 360 k-points): from 32 s to 4.2 min (both of those: bands at 99 k-points) on 16 vCPUs (Intel Xeon), summing to 35 min.", "BoltzTraP2, band interpolation and Boltzmann transport, 2 runs (16 atoms, 18 bands, 2,974 irreducible k-points): 3.1 to 3.2 min each on 16 vCPUs (AMD EPYC).", "BoltzTraP2, band interpolation and Boltzmann transport, 2 runs (16 atoms, 18 bands): 96 s (2,974 irreducible k-points) and 2.7 min (1,980 irreducible k-points) on 4 vCPUs (AMD EPYC).", "BoltzTraP2, band interpolation and search for valleys (16 atoms, 18 bands, 811 irreducible k-points): 38 s on 4 vCPUs (Intel Xeon).", "Together these used 15 vCPU-hours."]}}